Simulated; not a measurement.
{"material": "amorphous Ge₂₅Se₆₃Te₁₂", "nominal_atomic_percent": {"Ge": 25.0, "Se": 63.0, "Te": 12.0}, "how_its_cells_were_made": "A learned potential (a NEP) cooled 6 melts of about 100 atoms (starting temperature 1200 K) at 0.7 K/ps, under 0.3 GPa, and another, PET-MAD, annealed them. VASP, in r²SCAN+rVV10 without spin, then relaxed each glass's atoms and volume at 0 K. The melts were cooled under a load, which was chosen to bring six trial glasses near their measured densities. So fast a quench leaves more disorder than a real glass has, and the composition may really crystallise or unmix.", "cell": "Number 5 of 6. One cell's values scatter about the glass's.", "atoms_in_the_cell": {"Ge": 25, "Se": 63, "Te": 12}, "structure": {"method": "A learned potential's quench, last relaxed in r²SCAN+rVV10 by our DFT code.", "cubic_cell_side_angstrom": 14.572, "positions_angstrom": {"Ge": [[3.24, 4.97, 3.54], [5.03, 8.4, 11.7], [4.78, 2.34, 11.28], [7.77, 7.96, 9.34], [2.57, 9.18, 9.13], [2.2, 1.45, 3.7], [8.43, 1.07, 8.14], [13.43, 7.18, 14.37], [2.68, 7.67, 5.99], [9.28, 5.55, 1.62], [7.83, 0.26, 14.55], [9.6, 12.55, 12.51], [6.39, 13.37, 7.83], [12.42, 3.78, 8.67], [8.29, 7.21, 12.9], [11.73, 1.42, 6.03], [13.61, 14.46, 3.15], [3.43, 0.41, 9.36], [3.44, 13.24, 3.45], [14.48, 6.87, 7.77], [0.5, 2.13, 10.84], [10.65, 9.58, 14.19], [10.14, 14.29, 3.53], [6.71, 4.64, 3.0], [7.83, 5.89, 6.59]], "Se": [[13.02, 14.08, 5.44], [11.3, 5.51, 2.84], [4.1, 0.09, 11.61], [9.73, 5.61, 13.86], [2.06, 5.89, 7.43], [0.69, 1.33, 13.07], [6.47, 9.72, 10.32], [0.08, 2.02, 2.87], [14.45, 12.53, 2.09], [9.58, 11.08, 10.67], [0.2, 9.01, 8.78], [1.12, 5.36, 2.61], [9.39, 7.06, 10.8], [4.05, 13.1, 8.01], [7.4, 12.8, 13.39], [3.01, 3.2, 5.1], [13.31, 5.81, 9.51], [5.49, 12.46, 4.36], [10.86, 8.87, 1.85], [4.17, 9.84, 13.38], [10.22, 0.16, 11.76], [12.39, 12.27, 8.11], [9.13, 12.43, 5.67], [11.76, 0.1, 1.71], [8.79, 7.9, 5.68], [10.5, 10.76, 4.84], [3.34, 7.32, 10.41], [7.15, 0.44, 6.24], [2.63, 11.18, 10.41], [8.37, 3.38, 1.91], [9.61, 8.43, 7.83], [4.96, 9.84, 2.46], [8.29, 9.31, 13.96], [13.31, 3.2, 6.54], [7.55, 6.86, 2.64], [10.77, 0.7, 8.13], [4.54, 2.47, 8.91], [9.86, 1.27, 13.81], [5.12, 8.49, 0.58], [1.22, 7.31, 13.85], [4.29, 6.91, 4.43], [11.89, 3.61, 1.62], [1.7, 7.43, 1.57], [8.12, 3.28, 8.99], [6.0, 1.78, 14.21], [6.05, 6.44, 12.64], [11.12, 11.91, 14.22], [0.67, 11.98, 13.49], [0.7, 10.49, 11.72], [1.47, 4.31, 10.82], [2.12, 14.19, 5.18], [6.92, 2.7, 12.24], [7.45, 14.24, 9.77], [7.86, 0.03, 2.34], [12.7, 2.29, 10.5], [1.08, 0.61, 9.08], [0.81, 8.72, 4.94], [10.17, 2.07, 4.44], [3.79, 9.46, 7.11], [4.7, 4.32, 1.8], [6.29, 6.46, 8.3], [3.65, 0.57, 2.03], [12.15, 8.4, 12.74]], "Te": [[13.42, 4.57, 14.28], [6.55, 11.99, 2.1], [2.17, 11.2, 2.49], [6.49, 3.96, 5.5], [9.92, 4.28, 7.55], [12.46, 10.27, 6.55], [13.51, 7.03, 5.35], [13.69, 13.91, 12.83], [3.22, 3.97, 12.61], [7.35, 11.09, 7.15], [13.41, 8.58, 2.0], [12.12, 11.11, 10.35]]}}, "density": {"method": "The volume that VASP's r²SCAN+rVV10 gave after the learned potential's quench.", "known_error": "It was about 4% under the measured density in 32 chalcogenide glasses and films.", "g_per_cm3": 4.47}, "thermal_conductivity": {"method": "Calculated by the harmonic theory of Allen and Feldman, in r²SCAN+rVV10 without spin, by our plane-wave PAW DFT code. That relaxed the cell's atoms again at its volume, to 0.003 eV/Å, and found its force constants by perturbation theory, at 300 eV and Γ. They were interpolated to 4×4×4 wavevectors. The long-ranged forces of the Born charges are left out in this cell, where the filled and empty levels at that k-point, which may be a defect's, lie within 0.5 eV, and the levels there are smeared by 0.05 eV. A mode's diffusivity sums its couplings to the others by the heat flux, and we gave that sum's delta function a Gaussian's standard deviation of 0.36 meV, which is four spacings of the lower half of the modes. The modes have Bose–Einstein statistics, and the structure is frozen at every temperature. Anharmonicity, the long free paths of sound waves, any electrons' heat and a film's interfaces are left out.", "known_error": "It usually reads low, and it failed its check on changes. For about 35 chalcogenide glasses and films at room temperature, it gave a median of about 0.75 of the measured value, and 0.6 to 1.15 for eight in ten. Most bulk selenides read about 0.7, as did Ge₂Sb₂Te₅, the best-measured film, while one laboratory's films and two Te-rich glasses mostly read high. It followed the changes among bulk Ge–Ga–Se glasses, but among like tellurides it did worse than assuming none. Other temperatures are unchecked, and many such glasses soften or crystallise below 600 K.", "at_300_k_w_per_m_k": 0.135, "along_x_y_and_z_at_300_k_w_per_m_k": [0.153, 0.12, 0.132], "by_temperature_w_per_m_k": {"100 K": 0.123, "150 K": 0.13, "200 K": 0.133, "250 K": 0.134, "300 K": 0.135, "400 K": 0.136, "500 K": 0.136, "600 K": 0.137}}, "run_times": ["r²SCAN+rVV10 relaxation, perturbation theory and Allen–Feldman sums in our DFT code (100 atoms): 911 s on 16 vCPUs (AMD EPYC)."]}